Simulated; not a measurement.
{"formula": "LuAlO3", "space_group": "Imma", "property": "spin–orbit splittings at the band edges", "method": {"name": "r²SCAN with spin–orbit coupling", "program": "dft", "known_error": "In our tests on 11 semiconductors with no atom heavier than tellurium, r²SCAN's split-off energies were typically 5% under the measured ones (in Carrier and Wei, arXiv:cond-mat/0403409), while its gaps are usually too narrow, and its spin splittings have had only one test against measurement (Sakano et al., arXiv:1205.3005)."}, "notes": ["The bands, and so the gap, were made self-consistent with spin–orbit coupling, with no atom moved.", "The crystal has an inversion, which with time reversal keeps every level twofold, so no band's spins are split.", "r²SCAN puts lutetium's filled 4f level too high, so it may form the valence top here or mix into it, where a real crystal's doesn't.", "The remaining notes are on the crystal's structure and ground state.", "The gap in r²SCAN is typically 20 to 30% too narrow, by our tests."], "caution": "The crystal's structure or ground state is in some doubt; see the notes after the results.", "values": {"r²SCAN_gap_without_the_coupling_eV": 5.21, "r²SCAN_gap_with_the_coupling_eV": 5.2, "valence_top_at": "Γ", "conduction_bottom_at": "Γ", "valence_spin_splitting_meV": 0, "valence_spin_splitting_coefficient_α_eV_Å": 0, "conduction_spin_splitting_meV": 0, "conduction_spin_splitting_coefficient_α_eV_Å": 0}, "structure": {"cell": {"a": 5.167, "b": 7.413, "c": 5.179}, "sites": [["Lu", "4e", 0, 0.25, 0.48], ["Al", "4a", 0, 0, 0], ["O", "4e", 0, 0.25, 0.8997], ["O", "8g", 0.25, 0.0557, 0.25]], "relaxed_in": "r²SCAN", "starting_structure": "a guess, made by putting other elements into another crystal's structure, and relaxing or resizing it with learned potentials"}, "ground_state": {"method": "r²SCAN", "program": "dft", "energy_above_hull_meV_per_atom": 57, "magnetic_order": "none"}, "notes_on_the_results": {"notes": ["Without the coupling, neither edge is a threefold level that lies clear of the other bands, so no split-off energy is given.", "The remaining notes are on the crystal's structure and ground state.", "Another structure of this formula, one from the Materials Project in space group Pnma, lies 50 meV per atom below the crystal."]}, "run_times": {"this_property": ["r²SCAN+SOC single point with band energies (10 atoms, 5×5×5 k-mesh, with a search for the band edges over many further k-points): 9 s on 16 vCPUs (AMD EPYC)."]}}